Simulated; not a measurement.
{"material": "amorphous Ga₂O₃", "defect": "Pt in place of Ga", "method": "These results are calculated by density functional theory, in the hybrid HSE06 unless a key names another functional. The film is modelled by 6 periodic cells, with no surface, which were chosen from 8 for a low energy and a wide gap. First the learned potential PET-MAD-S 1.6 quenched them from the melt at about 50 K/ps, with springs to keep hot anions from pairing. r²SCAN then aged each by keeping whichever of over 100 local disturbances lowered it, and r²SCAN+rVV10 relaxed it to zero stress. Plain r²SCAN then relaxed its atoms once more. Each site is a random Ga atom of a cell. The film only relaxes about the defect, and isn't melted or annealed with it, so an impurity that was there during growth may be bonded otherwise. Our plane-wave PAW DFT code relaxed each charge at fixed volume and spin, first in r²SCAN (500 eV) from distorted starts and from the neighbouring charges' structures, and then in HSE06 (450 eV) from the best of those, at the k-point (¼, ¼, ¼), with Γ too for the band edges. Spin–orbit coupling and zero-point motion are left out. Charged cells have Kumagai and Oba's correction, and vertical levels that of Gake et al., both in our own code, with the film's dielectric constants from perturbation theory in r²SCAN, at Γ in one to three of its cells.", "known_error": "In our tests, mostly on vacancies, H and main-group guests in oxides and nitrides, a site's thermodynamic level in HSE06 moved by 0.05 eV in VASP at the same structures (root mean square), by 0.2 in a cell four times as large, and by 0.2 with 60% more starts, which moved a mean of six sites by 0.1. Most hardly moved, and a few by 1 eV or more. Those starts moved HSE06's vertical levels by 0.4 eV, and formation energies in both HSE06 and r²SCAN by 0.2, apart from two sites in Si₃N₄. Where we compared them, HSE06's gaps of such cells lay from about 1.5 eV under measured ones (SiO₂ and AlN) to about 1 over (Nb₂O₅), so whether a level near an edge is in a real film's gap isn't settled.", "check_against_measurements": "In HSE06, eleven vertical levels in amorphous oxides were 0.9 eV from measured absorption, photoemission and detrapping energies (root mean square), which misses our bar of 0.6, though an absorption also has the attraction that these leave out. The error in a change was 1.2 eV, against 2.1 for predicting none. HSE06's thermodynamic levels in two silicate glasses failed against redox potentials in melts: under 80% of pairs were in order, and changes were worse than predicting none. A melt compensates each charge and these cells don't, and the errors follow the defect's charge, by about 1 eV for each unit.", "definitions": "A level is the Fermi level at which two relaxed charges are equal in energy, whatever barrier lies between them. A vertical level keeps the atoms of its first charge, and has no attraction between electron and hole. Each method's edges are its own highest filled and lowest empty levels of the same cell with nothing added. They can be tail states, and they and the film's own traps can lie on the miscoordinated atoms that a fast quench leaves. U is the level at which a charge gains an electron less that at which it loses one. It is given only at sites where every carrier is on or beside the defect, and the spin on the Pt changes in both steps with no bond between anions made or broken, so its mean needn't be the difference of the mean levels. A carrier counts as spread if under about half of it lies in a sphere of 15 atoms' volume. So small a cell can't hold a shallow, hydrogen-like state. A state with no unpaired electron is spin-restricted. Each method has its own state of each charge, which is the lowest that it found, except that one with a spread carrier has to be 0.7 eV lower to count, and one with a carrier trapped elsewhere 0.5 eV. Charges that weren't tried can be lower, as the film itself can trap further carriers. A bond is any contact within 0.45 Å of the covalent radii's sum that no third atom bridges at over 80°. Formation energies have the Fermi level at the method's own valence edge, and exchange atoms with fcc Pt and α-Ga. They leave out what the glass itself gained, where undoing the defect shows a gain. If the Pt held all the change, its formal valence would be the charge plus 3. An atom's spin or share is that in its Voronoi cell.", "charges_tried": ["+1", "0", "−1", "−2", "−3"], "site": "1 of 6", "place_angstrom": [7.77, 4.08, 3.4], "bonds_of_the_Ga_that_was_there_in_r2scan": "O at 1.78, O at 1.85, O at 1.89, O at 1.91 Å", "the_host_cells_atoms_by_number_of_bonds_in_r2scan": {"Ga": {"4": 16, "5": 20, "6": 6}, "O": {"2": 1, "3": 50, "4": 12}}, "structure_before_relaxing_made_from_the_r2scan_host": {"lattice_angstrom": [[11.111, 0.098, 0.059], [0.102, 10.433, 0.263], [0.052, 0.265, 10.515]], "positions_angstrom": {"Ga1": [1.2, 8.9, 10.68], "Ga2": [6.72, 6.31, 1.29], "Ga3": [4.69, 10.46, 4.02], "Ga4": [2.4, 1.36, 5.32], "Ga5": [0.75, 6.71, 3.29], "Ga6": [3.93, 7.1, 3.35], "Ga7": [7.64, 6.76, 4.57], "Ga8": [7.87, 10.58, 6.47], "Ga9": [4.87, 10.24, 7.3], "Ga10": [8.64, 5.41, 9.49], "Ga11": [9.61, 8.95, 4.11], "Ga12": [8.02, 1.93, 9.23], "Ga13": [0.39, 2.63, 6.72], "Ga14": [0.97, 6.97, 7.98], "Ga15": [3.79, 9.96, 0.9], "Ga16": [10.51, 0.43, 1.22], "Ga17": [8.23, 3.24, 6.55], "Ga18": [3.12, 8.26, 6.11], "Ga19": [4.16, 3.68, 3.56], "Ga20": [2.59, 4.76, 1.36], "Ga21": [6.22, 7.37, 7.66], "Ga22": [4.3, 7.14, -0.04], "Ga23": [2.93, 4.66, 9.01], "Ga24": [0.08, 9.61, 6.34], "Ga25": [8.02, 1.29, 3.11], "Ga26": [6.53, 9.09, 2.54], "Ga27": [5.93, 2.19, 5.08], "Ga28": [11.17, 5.56, 0.23], "Ga29": [2.01, 1.66, 2.13], "Ga30": [10.14, 5.52, 5.84], "Ga31": [9.03, 7.78, 7.33], "Ga32": [10.0, 10.26, 9.36], "Ga33": [2.04, 0.91, 8.44], "Ga34": [4.84, 1.81, 9.4], "Ga35": [6.63, 9.51, 9.96], "Ga36": [2.34, 5.07, 5.67], "Ga37": [6.11, 4.3, 9.17], "Ga38": [0.19, 2.93, 9.98], "Ga39": [1.76, 9.59, 3.54], "Ga40": [5.45, 4.99, 6.27], "Ga41": [9.3, 7.79, 1.32], "O42": [0.67, 5.65, 4.84], "O43": [8.42, 4.74, 5.06], "O44": [9.87, 1.63, 9.94], "O45": [1.35, 1.06, 3.73], "O46": [4.57, 8.45, 7.22], "O47": [9.44, 6.3, 0.33], "O48": [6.98, 5.29, 10.53], "O49": [6.32, 3.35, 6.48], "O50": [10.19, 9.11, 7.94], "O51": [9.38, 10.47, 2.79], "O52": [3.31, 0.21, 2.27], "O53": [7.96, 6.62, 8.27], "O54": [5.05, 6.97, 1.65], "O55": [0.92, 10.22, 9.39], "O56": [5.86, 0.36, 5.68], "O57": [6.41, 2.52, 10.02], "O58": [6.35, 0.44, 2.95], "O59": [6.27, 6.57, 5.77], "O60": [1.62, 4.32, 10.32], "O61": [8.36, 1.51, 7.41], "O62": [7.78, 8.47, 3.81], "O63": [10.22, 7.58, 2.89], "O64": [8.16, 10.44, 9.82], "O65": [10.25, 4.5, 9.85], "O66": [0.38, 8.89, 4.62], "O67": [3.64, 5.74, 10.38], "O68": [8.52, 2.85, 2.34], "O69": [0.92, 5.52, 1.83], "O70": [4.03, 4.3, 5.38], "O71": [4.33, 3.49, 8.84], "O72": [3.28, 6.74, 5.17], "O73": [3.1, 8.75, 10.64], "O74": [2.18, 5.53, 7.55], "O75": [7.44, 8.9, 7.27], "O76": [5.54, 0.32, 8.58], "O77": [3.28, 0.93, 7.07], "O78": [2.23, 7.81, 2.95], "O79": [1.09, 9.78, 1.73], "O80": [7.93, 3.86, 8.5], "O81": [5.6, 9.77, 0.94], "O82": [10.49, 6.39, 7.51], "O83": [9.42, 10.05, 5.62], "O84": [0.97, 7.19, 9.83], "O85": [3.13, 3.08, 2.04], "O86": [3.21, 1.14, 9.99], "O87": [0.48, 1.89, 1.13], "O88": [9.24, 7.21, 5.5], "O89": [3.11, 9.82, 5.07], "O90": [5.81, 7.92, 9.49], "O91": [5.99, 3.47, 3.66], "O92": [4.11, 1.82, 4.41], "O93": [7.49, 8.07, 1.14], "O94": [7.46, 5.83, 2.9], "O95": [3.5, 5.32, 2.93], "O96": [1.15, 2.55, 8.43], "O97": [0.75, 0.82, 6.42], "O98": [10.28, 9.09, 0.47], "O99": [5.37, 5.64, 8.01], "O100": [1.76, 3.19, 5.65], "O101": [7.83, 1.84, 4.92], "O102": [1.56, 8.43, 7.06], "O103": [5.03, 8.63, 3.61], "O104": [10.06, 3.75, 6.6], "Pt105": [7.77, 4.08, 3.4]}}, "gap_in_hse06_ev": 3.86, "gap_in_r2scan_ev": 2.68, "levels": [{"charges": "+1/0", "above_valence_edge_in_hse06_ev": 1.72, "below_conduction_edge_in_hse06_ev": 2.15, "above_valence_edge_in_r2scan_ev": 1.05}, {"charges": "0/−1", "above_valence_edge_in_hse06_ev": 2.55, "below_conduction_edge_in_hse06_ev": 1.31, "above_valence_edge_in_r2scan_ev": 1.82}, {"charges": "−1/−2", "above_valence_edge_in_hse06_ev": 4.72, "below_conduction_edge_in_hse06_ev": -0.85, "above_valence_edge_in_r2scan_ev": 3.68, "notes_on_hse06": ["Here it lies above the conduction edge, so charge −2 is at best metastable."]}, {"charges": "−2/−3", "above_valence_edge_in_hse06_ev": 3.06, "below_conduction_edge_in_hse06_ev": 0.8, "above_valence_edge_in_r2scan_ev": 2.09, "notes_on_hse06": ["Here neither charge is the lowest anywhere in the gap."]}, {"charges": "−1/−3", "above_valence_edge_in_hse06_ev": 3.89, "below_conduction_edge_in_hse06_ev": -0.02, "above_valence_edge_in_r2scan_ev": 2.88, "notes_on_hse06": ["Here it lies above the conduction edge, so charge −3 is at best metastable."]}], "vertical_levels": [{"from_charge": "+1", "to_charge": "0", "above_valence_edge_in_hse06_ev": 2.92, "below_conduction_edge_in_hse06_ev": 0.94}, {"from_charge": "0", "to_charge": "+1", "above_valence_edge_in_hse06_ev": 0.64, "below_conduction_edge_in_hse06_ev": 3.23}, {"from_charge": "0", "to_charge": "−1", "above_valence_edge_in_hse06_ev": 3.97, "below_conduction_edge_in_hse06_ev": -0.1, "notes_on_hse06": ["Here it lies within the conduction band."]}, {"from_charge": "−1", "to_charge": "0", "above_valence_edge_in_hse06_ev": 1.37, "below_conduction_edge_in_hse06_ev": 2.5}, {"from_charge": "−2", "to_charge": "−1", "above_valence_edge_in_hse06_ev": 1.29, "below_conduction_edge_in_hse06_ev": 2.57}, {"from_charge": "−2", "to_charge": "−3", "above_valence_edge_in_hse06_ev": 4.55, "below_conduction_edge_in_hse06_ev": -0.69, "notes_on_hse06": ["Here it lies within the conduction band."]}, {"from_charge": "−3", "to_charge": "−2", "above_valence_edge_in_hse06_ev": 1.79, "below_conduction_edge_in_hse06_ev": 2.08}], "u_by_charge_in_hse06_ev": {"0": 0.83, "−1": 2.16, "−2": -1.66}, "states_in_hse06": [{"charge": "+1", "unpaired_electrons": 2, "carriers": "on or beside the defect", "lowest_of_the_charges_tried_at_fermi_levels": "below 1.72 eV", "formation_energy_in_r2scan_ev": 3.46, "correction_included_in_hse06_ev": 0.32, "bonds_of_the_added_Pt": "O at 1.77, O at 1.92, O at 1.97, O at 2.00 Å", "atoms_with_most_spin": [{"atom": "Pt105", "spin": 0.88}, {"atom": "O43", "spin": 0.85, "from_the_added_atom_angstrom": 1.8, "bonds": "Pt at 1.77, Ga at 2.17 Å"}, {"atom": "O91", "spin": 0.17, "from_the_added_atom_angstrom": 1.9, "bonds": "Ga at 1.87, Pt at 1.92, Ga at 1.97 Å"}], "other_minima": [{"uncorrected_energy_over_this_in_hse06_ev": 0.49, "unpaired_electrons": 0}], "unpaired_electrons_tried_in_either_method": [0, 2, 4], "starts": {"HSE06": 2, "r²SCAN": 14}, "largest_force_ev_per_angstrom": 0.01, "relaxed_positions_of_atoms_that_moved_over_0.15_angstrom": {"Ga1": [1.1, 8.92, 10.55], "Ga2": [6.7, 6.3, 1.46], "Ga3": [4.59, 10.47, 3.87], "Ga7": [7.48, 7.02, 4.68], "Ga8": [8.0, 10.34, 6.63], "Ga10": [8.6, 5.34, 9.73], "Ga11": [9.65, 9.08, 4.0], "Ga12": [7.88, 2.07, 10.22], "Ga17": [8.3, 2.99, 7.22], "Ga25": [7.94, 1.24, 2.72], "Ga27": [6.15, 2.13, 4.97], "Ga30": [10.3, 5.51, 5.81], "Ga31": [9.11, 7.58, 7.44], "Ga32": [9.81, 10.44, 9.2], "Ga33": [1.96, 0.91, 8.31], "Ga34": [4.68, 1.83, 9.35], "Ga37": [5.92, 4.3, 9.47], "Ga40": [5.56, 4.87, 6.42], "O43": [9.51, 4.58, 4.01], "O47": [9.43, 6.22, 0.5], "O48": [6.94, 5.29, 10.71], "O49": [6.64, 3.32, 6.39], "O53": [8.02, 6.45, 8.39], "O56": [6.19, 0.48, 5.82], "O57": [6.0, 2.59, 10.32], "O59": [6.3, 6.49, 5.93], "O61": [8.72, 1.21, 7.42], "O62": [7.78, 8.61, 3.89], "O64": [8.02, 10.63, 10.04], "O68": [8.28, 2.34, 1.36], "O71": [4.24, 3.47, 8.67], "O75": [7.51, 8.73, 7.39], "O80": [7.86, 3.6, 8.92], "O88": [9.08, 6.9, 5.59], "O94": [7.3, 5.9, 3.17], "O98": [10.19, 9.09, 0.29], "O99": [5.47, 5.56, 8.13], "O101": [8.0, 2.19, 4.32], "O104": [9.9, 3.76, 6.55], "Pt105": [7.84, 4.08, 3.68]}}, {"charge": "0", "unpaired_electrons": 1, "carriers": "on or beside the defect", "lowest_of_the_charges_tried_at_fermi_levels": "above 1.72 eV and below 2.55 eV", "formation_energy_in_r2scan_ev": 4.51, "bonds_of_the_added_Pt": "O at 1.85, O at 1.97, O at 2.02, O at 2.02 Å", "atoms_with_most_spin": [{"atom": "O43", "spin": 0.48, "from_the_added_atom_angstrom": 1.9, "bonds": "Pt at 1.85, Ga at 1.93 Å"}, {"atom": "Pt105", "spin": 0.43}], "unpaired_electrons_tried_in_either_method": [1, 3], "starts": {"HSE06": 1, "r²SCAN": 17}, "largest_force_ev_per_angstrom": 0.036, "relaxed_positions_of_atoms_that_moved_over_0.15_angstrom": {"Ga1": [1.09, 8.91, 10.54], "Ga2": [6.7, 6.28, 1.5], "Ga3": [4.6, 10.49, 3.88], "Ga7": [7.49, 7.02, 4.68], "Ga8": [7.99, 10.33, 6.63], "Ga10": [8.59, 5.33, 9.73], "Ga11": [9.64, 9.09, 4.01], "Ga12": [7.87, 2.06, 10.23], "Ga15": [3.66, 9.92, 0.83], "Ga17": [8.3, 2.97, 7.22], "Ga25": [7.96, 1.32, 2.76], "Ga27": [6.17, 2.16, 4.97], "Ga30": [10.24, 5.47, 5.69], "Ga31": [9.12, 7.56, 7.43], "Ga32": [9.79, 10.42, 9.2], "Ga33": [1.96, 0.9, 8.31], "Ga34": [4.68, 1.82, 9.36], "Ga37": [5.93, 4.29, 9.47], "Ga40": [5.57, 4.86, 6.41], "O42": [0.83, 5.76, 4.87], "O43": [9.63, 4.69, 4.04], "O47": [9.43, 6.21, 0.5], "O48": [6.93, 5.3, 10.71], "O49": [6.61, 3.29, 6.46], "O53": [8.03, 6.45, 8.39], "O56": [6.18, 0.48, 5.8], "O57": [6.0, 2.58, 10.33], "O59": [6.31, 6.5, 5.95], "O61": [8.69, 1.19, 7.45], "O62": [7.77, 8.62, 3.89], "O64": [8.02, 10.61, 10.07], "O68": [8.32, 2.32, 1.35], "O71": [4.24, 3.46, 8.69], "O75": [7.5, 8.74, 7.42], "O80": [7.85, 3.59, 8.94], "O82": [10.61, 6.33, 7.41], "O86": [3.09, 1.09, 9.91], "O88": [9.09, 6.99, 5.59], "O94": [7.28, 5.9, 3.2], "O98": [10.18, 9.08, 0.29], "O99": [5.47, 5.55, 8.13], "O101": [8.05, 2.2, 4.39], "O104": [9.89, 3.73, 6.61], "Pt105": [7.89, 4.12, 3.78]}}, {"charge": "−1", "unpaired_electrons": 0, "carriers": "on or beside the defect", "lowest_of_the_charges_tried_at_fermi_levels": "above 2.55 eV", "formation_energy_in_r2scan_ev": 6.33, "correction_included_in_hse06_ev": 0.0, "bonds_of_the_added_Pt": "O at 1.98, O at 1.98, O at 1.99, O at 2.06 Å", "other_minima": [{"uncorrected_energy_over_this_in_hse06_ev": 0.92, "unpaired_electrons": 0}], "unpaired_electrons_tried_in_either_method": [0, 2], "starts": {"HSE06": 2, "r²SCAN": 20}, "largest_force_ev_per_angstrom": 0.043, "relaxed_positions_of_atoms_that_moved_over_0.15_angstrom": {"Ga1": [1.08, 8.95, 10.56], "Ga2": [6.62, 6.27, 1.46], "Ga3": [4.61, 10.46, 3.87], "Ga7": [7.82, 6.8, 4.61], "Ga8": [8.0, 10.37, 6.67], "Ga10": [8.6, 5.35, 9.74], "Ga12": [7.89, 2.08, 10.24], "Ga17": [8.33, 2.99, 7.18], "Ga25": [7.96, 1.31, 2.82], "Ga27": [6.16, 2.13, 4.98], "Ga30": [10.24, 5.63, 5.77], "Ga31": [9.14, 7.66, 7.5], "Ga32": [9.79, 10.47, 9.23], "Ga36": [2.5, 5.08, 5.66], "Ga37": [5.98, 4.29, 9.36], "Ga40": [5.7, 4.9, 6.28], "O42": [0.81, 5.72, 4.86], "O43": [9.05, 5.31, 4.39], "O46": [4.69, 8.5, 7.11], "O47": [9.44, 6.24, 0.5], "O49": [6.59, 3.24, 6.5], "O53": [8.06, 6.5, 8.4], "O56": [6.17, 0.46, 5.83], "O57": [6.04, 2.6, 10.29], "O59": [6.55, 6.51, 5.95], "O61": [8.71, 1.23, 7.49], "O64": [8.03, 10.63, 10.08], "O68": [8.35, 2.28, 1.37], "O70": [4.22, 4.27, 5.4], "O71": [4.25, 3.46, 8.68], "O75": [7.51, 8.84, 7.59], "O80": [7.89, 3.63, 8.91], "O88": [9.33, 7.42, 5.67], "O91": [5.92, 3.11, 3.35], "O94": [6.89, 5.89, 3.2], "O98": [10.18, 9.1, 0.32], "O99": [5.5, 5.54, 8.04], "O101": [8.01, 2.22, 4.44], "Pt105": [7.56, 4.13, 3.79]}}, {"charge": "−2", "unpaired_electrons": 1, "carriers": "on or beside the defect", "formation_energy_in_r2scan_ev": 10.01, "correction_included_in_hse06_ev": 0.15, "bonds_of_the_added_Pt": "O at 1.97, O at 1.98 Å", "atoms_with_most_spin": [{"atom": "Pt105", "spin": 0.78}, {"atom": "O94", "spin": 0.11, "from_the_added_atom_angstrom": 2.0, "bonds": "Ga at 1.87, Ga at 1.90, Pt at 1.98 Å"}, {"atom": "O68", "spin": 0.1, "from_the_added_atom_angstrom": 2.0, "bonds": "Ga at 1.87, Pt at 1.97, Ga at 2.15 Å"}], "other_minima": [{"uncorrected_energy_over_this_in_hse06_ev": 0.25, "unpaired_electrons": 1}], "unpaired_electrons_tried_in_either_method": [1, 3], "starts": {"HSE06": 2, "r²SCAN": 18}, "largest_force_ev_per_angstrom": 0.03, "relaxed_positions_of_atoms_that_moved_over_0.15_angstrom": {"Ga1": [1.4, 8.87, 10.78], "Ga2": [6.25, 4.96, 1.89], "Ga6": [4.12, 6.94, 3.59], "Ga7": [7.63, 6.32, 4.23], "Ga8": [7.75, 10.88, 6.24], "Ga9": [4.97, 10.38, 7.26], "Ga10": [9.03, 5.72, 8.99], "Ga11": [9.6, 8.75, 4.25], "Ga12": [8.06, 1.85, 9.03], "Ga16": [10.45, 0.33, 1.46], "Ga17": [8.14, 3.61, 6.51], "Ga19": [3.85, 3.64, 3.54], "Ga20": [2.44, 4.78, 1.38], "Ga21": [6.15, 7.62, 7.86], "Ga22": [4.71, 6.8, 0.24], "Ga25": [8.03, 1.15, 2.89], "Ga26": [6.56, 8.9, 2.62], "Ga27": [5.97, 2.42, 4.7], "Ga29": [1.96, 1.54, 2.03], "Ga30": [10.16, 5.65, 5.98], "Ga31": [8.8, 8.3, 7.12], "Ga32": [10.17, 10.28, 9.38], "Ga35": [6.77, 9.56, 10.15], "Ga37": [6.15, 4.48, 9.01], "Ga40": [5.28, 5.18, 5.98], "O43": [8.44, 5.16, 5.39], "O44": [9.95, 1.74, 9.22], "O47": [9.45, 6.45, 0.1], "O48": [6.11, 5.44, 10.57], "O49": [6.29, 3.6, 6.08], "O51": [9.45, 10.26, 3.1], "O53": [7.97, 7.06, 8.22], "O54": [5.26, 6.62, 2.0], "O55": [1.09, 10.15, 9.44], "O56": [5.79, 0.61, 5.55], "O57": [6.56, 2.66, 9.76], "O58": [6.4, 0.28, 2.97], "O59": [5.83, 6.2, 4.6], "O61": [8.04, 1.82, 7.17], "O62": [7.8, 8.1, 3.84], "O64": [8.24, 10.43, 9.55], "O65": [10.13, 4.45, 9.98], "O67": [3.45, 5.81, 10.46], "O68": [8.87, 1.79, 1.36], "O69": [0.78, 5.48, 1.88], "O70": [3.86, 4.19, 5.38], "O72": [3.38, 6.67, 5.41], "O73": [3.26, 8.58, 10.87], "O75": [7.15, 9.13, 7.08], "O78": [2.31, 7.73, 3.21], "O79": [1.1, 9.66, 1.84], "O80": [7.91, 4.33, 8.31], "O81": [5.66, 9.92, 0.98], "O82": [10.5, 6.14, 7.8], "O83": [9.29, 9.97, 5.8], "O85": [2.91, 3.07, 1.98], "O87": [0.47, 1.67, 0.93], "O88": [9.56, 7.43, 5.68], "O90": [5.76, 8.09, 9.61], "O91": [5.65, 3.6, 3.1], "O93": [7.58, 8.38, 1.16], "O94": [7.92, 5.41, 2.59], "O95": [3.21, 5.31, 3.03], "O98": [10.25, 9.25, 0.54], "O99": [5.5, 5.85, 7.69], "O101": [7.79, 1.91, 4.56], "Pt105": [8.58, 3.67, 1.9]}}, {"charge": "−3", "unpaired_electrons": 0, "carriers": "on or beside the defect", "formation_energy_in_r2scan_ev": 12.1, "correction_included_in_hse06_ev": 0.66, "bonds_of_the_added_Pt": "O at 2.01, O at 2.16, Ga at 2.36 Å", "unpaired_electrons_tried_in_either_method": [0, 2], "starts": {"HSE06": 2, "r²SCAN": 16}, "largest_force_ev_per_angstrom": 0.02, "relaxed_positions_of_atoms_that_moved_over_0.15_angstrom": {"Ga1": [1.42, 8.88, 10.78], "Ga2": [6.31, 4.81, 1.87], "Ga6": [4.18, 6.9, 3.55], "Ga7": [7.64, 6.19, 4.1], "Ga8": [7.74, 10.91, 6.34], "Ga10": [9.03, 5.71, 8.97], "Ga11": [9.56, 8.81, 4.2], "Ga12": [8.2, 1.86, 9.23], "Ga13": [0.23, 2.49, 6.89], "Ga15": [3.94, 9.87, 0.88], "Ga16": [10.34, 0.35, 1.34], "Ga17": [8.11, 3.55, 6.51], "Ga19": [3.83, 3.62, 3.51], "Ga20": [2.44, 4.79, 1.37], "Ga21": [6.16, 7.61, 7.87], "Ga22": [4.81, 6.68, 0.22], "Ga25": [7.97, 1.39, 2.97], "Ga26": [6.63, 8.97, 2.62], "Ga27": [5.9, 2.42, 4.81], "Ga29": [1.95, 1.51, 2.0], "Ga30": [10.14, 5.63, 5.96], "Ga31": [8.8, 8.29, 7.06], "Ga32": [10.24, 10.26, 9.27], "Ga33": [2.18, 0.96, 8.52], "Ga35": [6.81, 9.57, 10.14], "Ga36": [2.21, 4.94, 5.77], "Ga37": [6.15, 4.43, 8.96], "Ga38": [0.11, 2.87, 9.87], "Ga40": [5.21, 5.23, 5.97], "O43": [8.43, 5.15, 5.39], "O44": [10.16, 1.73, 8.8], "O47": [9.46, 6.43, 0.07], "O48": [6.15, 5.37, 10.54], "O49": [6.23, 3.64, 6.15], "O50": [10.3, 9.0, 7.95], "O51": [9.36, 10.42, 3.05], "O53": [7.99, 7.06, 8.2], "O54": [5.32, 6.51, 1.99], "O55": [1.15, 10.12, 9.4], "O56": [5.76, 0.61, 5.61], "O57": [6.56, 2.66, 9.75], "O58": [6.42, 0.31, 3.06], "O59": [5.85, 6.17, 4.55], "O61": [7.95, 1.83, 7.31], "O62": [7.83, 8.03, 3.78], "O64": [8.31, 10.4, 9.48], "O65": [10.09, 4.41, 10.03], "O67": [3.47, 5.77, 10.43], "O68": [8.94, 1.62, 0.58], "O70": [3.83, 4.16, 5.36], "O72": [3.45, 6.62, 5.41], "O73": [3.27, 8.57, 10.9], "O75": [7.13, 9.12, 7.07], "O78": [2.32, 7.73, 3.24], "O80": [7.92, 4.35, 8.3], "O81": [5.72, 9.96, 1.0], "O82": [10.51, 6.09, 7.79], "O83": [9.25, 9.97, 5.79], "O85": [2.88, 3.06, 1.97], "O87": [0.46, 1.67, 0.91], "O88": [9.62, 7.44, 5.65], "O90": [5.8, 8.07, 9.63], "O91": [5.64, 3.54, 3.12], "O93": [7.61, 8.41, 1.15], "O94": [7.98, 5.16, 2.54], "O95": [3.22, 5.31, 3.0], "O96": [1.37, 2.64, 8.44], "O99": [5.49, 5.86, 7.69], "O100": [1.58, 3.1, 5.73], "O101": [7.75, 1.97, 4.74], "O102": [1.53, 8.3, 6.99], "Pt105": [8.54, 3.27, 1.66]}}]}